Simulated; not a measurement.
{"formula": "NH4GaBP2O8(OH)", "space_group": "P2_1/c", "property": "refractive index and optical absorption", "method": {"name": "r²SCAN by independent particles, moved to HSE06's gap, without excitons, local fields, phonons or spin–orbit coupling", "program": "dft", "known_error": "In our tests on 54 crystals with direct gaps over 1.2 eV, it missed the refractive index measured below the gap by 3% on average, while Abbe numbers were about a quarter too high, and absorption near the edge was often only half the measured."}, "notes": ["The onsets share the error of HSE06's gap. In our tests on 19 crystals other than halides to which it gave over 6 eV, HSE06 missed the measured gap, mostly an edge of absorption, by 0.65 eV on average, and was usually too narrow.", "The remaining notes are on the crystal's structure and ground state.", "The gap in r²SCAN is typically 20 to 30% too narrow, by our tests."], "values": {"refractive_index_at_long_wavelengths": 1.57, "electronic_permittivity": 2.48, "refractive_index_at_589_nm": 1.58, "refractive_index_at_589_nm_by_polarisation": {"along b": 1.58, "at 27° from a": 1.58, "at 13° from c": 1.59}, "birefringence_at_long_wavelengths": 0.014, "birefringence_at_589_nm": 0.014, "abbe_number": 86, "onset_of_direct_absorption_at_1_per_μm_eV": 7.78, "onset_above_band_gap_eV": 0.85, "onset_of_direct_absorption_at_10_per_μm_eV": 8.59, "direct_absorption_at_589_nm_per_μm": 0, "efficiency_of_an_ideal_solar_cell_0.5_μm_thick_by_direct_absorption_percent": 0.0}, "structure": {"cell": {"a": 9.398, "b": 8.274, "c": 9.619, "beta": 103.88}, "sites": [["N", "4e", 0.1747, 0.0967, 0.0651], ["H", "4e", 0.1043, 0.1875, 0.0201], ["H", "4e", 0.1421, 0.0512, 0.153], ["H", "4e", 0.175, 0.0057, -0.0076], ["H", "4e", 0.2777, 0.1426, 0.1017], ["H", "4e", 0.3928, 0.074, 0.5], ["Ga", "4e", 0.2082, 0.6544, 0.9345], ["B", "4e", 0.3318, 0.0617, 0.6933], ["P", "4e", 0.074, 0.5599, 0.2048], ["P", "4e", 0.4174, 0.7403, 0.7247], ["O", "4e", 0.0767, 0.5137, 0.8036], ["O", "4e", 0.0804, 0.661, 0.0736], ["O", "4e", 0.1124, 0.6545, 0.3457], ["O", "4e", 0.1866, 0.083, 0.7201], ["O", "4e", 0.3083, 0.0468, 0.5356], ["O", "4e", 0.3504, 0.6289, 0.817], ["O", "4e", 0.3535, 0.7157, 0.566], ["O", "4e", 0.4076, 0.5799, 0.2682], ["O", "4e", 0.4137, 0.2091, 0.7413]], "relaxed_in": "r²SCAN", "starting_structure": "a measured one from the Crystallography Open Database"}, "ground_state": {"method": "r²SCAN", "program": "dft", "energy_above_hull_meV_per_atom": 0, "magnetic_order": "none"}, "notes_on_the_results": {"notes": ["Every transition is moved up by 1.23 eV, which makes the least direct gap 6.93 eV, as in HSE06. That is also its band gap.", "The transition across r²SCAN's least direct gap, at Γ, is weak: its Kane energy 2|p|²/m is 0.07 eV, as a mean over polarisations. That is summed over the 2 transitions within about 0.03 eV of the lowest. The first transition at that point whose mean Kane energy is 1 eV or more lies 1.51 eV higher.", "Direct absorption that is under 1 per μm, but can still matter in a thick piece, begins at the least direct gap of 6.93 eV.", "Some polarisation reaches 1 per μm at 7.56 eV, and at 7.92 eV all of them do, a spread of 0.36 eV. The first polarisation lies at 47° from a and the last along b, 90° apart."]}, "run_times": {"this_property": ["HSE06 single point with band energies (76 atoms, 8 k-points, bands at 4 k-points): 28 s on 32 vCPUs (AMD EPYC).", "r²SCAN single point with independent-particle optics (76 atoms, 24 k-points, 12-point k-mesh for the optics, 370 bands, k·p interpolation between the k-points): 40 s on 16 vCPUs (AMD EPYC).", "r²SCAN single point with independent-particle optics (76 atoms, 24 k-points, 1 k-point for the optics, 130 empty bands): 42 s on 16 vCPUs (Intel Xeon).", "Together these used 37 vCPU-minutes."]}}